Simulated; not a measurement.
{"formula": "C8H8Br2N2OSTe", "space_group": "P-1", "property": "orbital make-up of the electronic states", "method": {"name": "r²SCAN+rVV10, with Löwdin's projections of the states", "program": "our DFT code", "known_error": "In our tests on 61 crystals, our DFT code and VASP agreed within 0.05 eV on a centre and 1 point on a share nine times in ten, but another choice of orbitals often changes a share by 10 to 60% of itself, and typically moves a centre by 0.1 eV, or by 0.3 for an early metal's d and 0.7 for a metal's p."}, "notes": ["Our DFT code projects the states on free atoms' orbitals, made orthogonal by Löwdin's method, and our own script averages over energy, so counts and shares are approximate.", "A shell's centre is the mean energy of the middle 80% of its filled states, over all its element's atoms, and its marks are the means around their 10% and 90% points. Its count includes its share of the bonds, so a formally empty shell has one too.", "What a shell has below the lowest energy that is counted, as in the 2s bands of N, O and F, is left out, so its count can be short.", "Energies are from the valence-band top, and states are counted down to −12 eV, or −17 for Te 5s. A shell may have gaps between its marks, so its centre is a mean and needn't be a level. Weight in a distant band can pull a mark far out, and the centre too.", "The shares of the highest filled and the lowest empty state are means over any states that are degenerate with them. Those within 0.3 eV can differ, since a flatter band nearby can outweigh that state.", "The rest of the states lies in shells that aren't named, such as most elements' outer s, or in no orbital, as between the atoms.", "These states are calculated without spin–orbit coupling, which would split Br 4p and Te 5p."], "caution": "The crystal's structure or ground state is in some doubt; see the notes after the results.", "values": {"filled_shells": {"C 2p": {"electrons_per_atom": 2.8, "centre_eV": -5.44, "lower_mark_eV": -9.2, "upper_mark_eV": -1.6}, "H 1s": {"electrons_per_atom": 0.6, "centre_eV": -5.92, "lower_mark_eV": -9.3, "upper_mark_eV": -4.0}, "O 2p": {"electrons_per_atom": 4.8, "centre_eV": -3.26, "lower_mark_eV": -6.8, "upper_mark_eV": -0.7}, "N 2p": {"electrons_per_atom": 3.8, "centre_eV": -3.43, "lower_mark_eV": -8.3, "upper_mark_eV": -0.9}, "Te 5s": {"electrons_per_atom": 1.7, "centre_eV": -9.48, "lower_mark_eV": -13.1, "upper_mark_eV": -3.2}, "Te 5p": {"electrons_per_atom": 3.0, "centre_eV": -2.69, "lower_mark_eV": -6.7, "upper_mark_eV": -0.4}, "S 3p": {"electrons_per_atom": 2.7, "centre_eV": -4.9, "lower_mark_eV": -6.9, "upper_mark_eV": -0.8}, "Br 4p": {"electrons_per_atom": 5.0, "centre_eV": -2.82, "lower_mark_eV": -5.9, "upper_mark_eV": -1.3}}, "shares_within_0.3_eV_of_the_valence_band_top_percent": {"C 2p": 38, "Te 5p": 34, "Br 4p": 10, "N 2p": 10, "O 2p": 5, "S 3p": 2, "the rest": 2}, "shares_within_0.3_eV_of_the_conduction_band_bottom_percent": {"C 2p": 37, "N 2p": 36, "Te 5p": 20, "Br 4p": 2, "the rest": 4}, "shares_of_the_highest_filled_state_percent": {"Te 5p": 43, "C 2p": 35, "Br 4p": 10, "N 2p": 8, "O 2p": 2, "S 3p": 1, "the rest": 1}, "shares_of_the_lowest_empty_state_percent": {"C 2p": 37, "N 2p": 36, "Te 5p": 19, "Br 4p": 3, "the rest": 5}}, "structure": {"cell": {"a": 6.798, "b": 8.319, "c": 11.778, "alpha": 100.67, "beta": 104.87, "gamma": 109.59}, "sites": [["C", "2i", 0.0953, 0.2676, 0.3933], ["C", "2i", 0.0944, 0.342, 0.2941], ["C", "2i", 0.1962, 0.3753, 0.5118], ["C", "2i", 0.1922, 0.5217, 0.3146], ["C", "2i", 0.2092, 0.1261, 0.9008], ["C", "2i", 0.2989, 0.6426, 0.4364], ["C", "2i", 0.3027, 0.5659, 0.5406], ["C", "2i", 0.387, 0.6835, 0.927], ["H", "2i", 0.0154, 0.2537, 0.2008], ["H", "2i", 0.015, 0.1241, 0.374], ["H", "2i", 0.0324, 0.046, 0.8774], ["H", "2i", 0.228, 0.2457, 0.8714], ["H", "2i", 0.2935, 0.0521, 0.861], ["H", "2i", 0.2871, 0.627, 0.8297], ["H", "2i", 0.3364, 0.7787, 0.9761], ["H", "2i", 0.3827, 0.5775, 0.9699], ["O", "2i", 0.3287, 0.0316, 0.1015], ["N", "2i", 0.3941, 0.8174, 0.4639], ["N", "2i", 0.4015, 0.6757, 0.6527], ["Te", "2i", 0.4785, 0.0729, 0.3534], ["S", "2i", 0.3338, 0.1985, 0.0655], ["Br", "2i", 0.1846, 0.6126, 0.1782], ["Br", "2i", 0.1974, 0.273, 0.6423]], "relaxed_in": "r²SCAN+rVV10", "starting_structure": "a measured one from the Crystallography Open Database"}, "ground_state": {"method": "r²SCAN+rVV10", "program": "our DFT code", "energy_above_hull_meV_per_atom": 396, "magnetic_order": "none"}, "notes_on_the_results": {"notes": ["The remaining notes are on the crystal's structure and ground state.", "In our tests on crystals of molecules, so narrow a gap in r²SCAN+rVV10 was typically 25 to 40% narrower than HSE06's, which may itself be too narrow."]}, "run_times": {"this_property": ["Our DFT code, r²SCAN+rVV10 single point with density of states (46 atoms, 48 k-points, 360-point k-mesh for the density of states): 3.3 min on 16 vCPUs (AMD EPYC)."]}}